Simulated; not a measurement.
{"formula": "Ba2CaReO6", "space_group": "P-1", "property": "dielectric response", "method": {"name": "PBEsol+U (U = 2.5 eV on Re) perturbation theory, at 0 K, in its magnetic order and averaged over that order's domains", "program": "dft", "known_error": "In our tests of PBEsol on magnetic insulators, nearly all with a U, the electronic permittivity was typically 17% above the measured one (17 crystals, whose mean errors ran from 5 to 40%), and the static one typically 15% off, mostly too high, and at worst by about 43% (19, many measured at room temperature), but no tested crystal had a moment on a 4d or 5d metal."}, "notes": ["The indices and the reflectance, at normal incidence, hold well below the gap and above the vibrations, and the polarisability is by Clausius and Mossotti's relation. A single permittivity is a mean over directions, and the single index and the reflectance follow from the mean electronic permittivity. The principal indices are listed lowest first, and the birefringence is their spread.", "Tensors have x along a and y in the plane of a and b.", "The listed frequencies are harmonic, at Γ and transverse, with each degenerate set given once. Stability away from Γ wasn't calculated.", "The remaining notes are on the crystal's structure and ground state.", "The crystal's structure is within 0.1 Å of space group R-3.", "The ground state's two gaps alone don't show whether spin–orbit coupling has inverted the bands.", "The magnetic orders were compared without spin–orbit coupling, which is strong on Re, and can change which is lowest.", "r²SCAN can choose the wrong magnetic order, or give one to a crystal that really has none."], "caution": "Some of these results are doubtful; see the notes after them.", "values": {"static_permittivity": 29.4, "electronic_permittivity": 11.4, "ionic_permittivity": 18.0, "refractive_index": 3.38, "principal_refractive_indices": [3.165, 3.165, 3.777], "birefringence": 0.613, "reflectance_below_the_gap": 0.295, "electronic_polarisability_Å3_per_formula_unit": 26.7, "static_permittivity_tensor": [[26.9, 0, 0], [0, 26.9, 0], [0, 0, 34.4]], "electronic_permittivity_tensor": [[10.0, 0, 0], [0, 10.0, 0], [0, 0, 14.3]], "born_charges_e": [{"site": "Ba", "mean": 2.8, "tensor": [[2.78, 0.09, 0], [-0.09, 2.78, 0], [0, 0, 2.85]]}, {"site": "Ca", "mean": 3.31, "tensor": [[3.25, -0.1, 0], [0.1, 3.25, 0], [0, 0, 3.43]]}, {"site": "Re", "mean": 6.38, "tensor": [[6.53, 0, 0], [0, 6.53, 0], [0, 0, 6.09]]}, {"site": "O", "mean": -2.55, "tensor": [[-2.65, -0.61, 0.92], [-0.58, -2.47, 0.74], [0.9, 0.88, -2.54]]}], "infrared_active_frequencies_cm-1": [98, 108, 225, 229, 271, 274, 312, 327, 580, 599], "permittivity_that_each_adds": [3.98, 5.39, 1.82, 0.33, 1.25, 1.72, 0.5, 1.34, 0.64, 1.0], "other_optical_frequencies_cm-1": [58, 96, 102, 123, 368, 378, 494, 798], "highest_polar_longitudinal_frequency_cm-1": 651}, "structure": {"cell": {"a": 5.902, "b": 5.903, "c": 5.905, "alpha": 60.42, "beta": 60.38, "gamma": 60.36}, "sites": [["Ba", "2i", 0.2501, 0.2501, 0.2503], ["Ca", "1a", 0, 0, 0], ["Re", "1h", 0.5, 0.5, 0.5], ["O", "2i", 0.2517, 0.2912, 0.7331], ["O", "2i", 0.2704, 0.7508, 0.7061], ["O", "2i", 0.2903, 0.7276, 0.2528]], "relaxed_in": "r²SCAN", "starting_structure": "a measured one from the Crystallography Open Database"}, "ground_state": {"method": "r²SCAN", "program": "dft", "energy_above_hull_meV_per_atom": 0, "magnetic_order": "antiferromagnetic", "kind_of_order_is_decided_in_this_method": false}, "notes_on_the_results": {"notes": ["In r²SCAN the gap is under 0.3 eV, so the crystal was relaxed again in PBEsol+U, with a U of 2.5 eV on Re. These results are for that crystal, and the structure that is given is the one from which it began. The new cell is 1.9% smaller, with the space group R-3, and its gap on the k-mesh is 0.39 eV. Any axes, sites and symmetries in these results are that group's.", "The k-mesh may be coarse for the vibrations. It wasn't refined further, since a small error in their forces would change the static permittivity by under 4%.", "The least direct gap is only 0.46 eV in PBEsol+U, whose gaps are usually too narrow, so the electronic permittivity and the figures that grow with it may be too large. In our tests r²SCAN's ε∞ was 7% above measurement in GaAs, but 29% in Cu₂O, whose band edge has d states.", "Of the 18.0 that the ions add to the mean permittivity, 5.39 comes from the vibration at 108 cm⁻¹ (kinetic energy 53% Ba, 27% Re and 17% O), 3.98 from that at 98 cm⁻¹ (53% Ba, 27% Re and 18% O) and 1.82 from that at 225 cm⁻¹ (93% O). The polar vibrations' mean frequency, weighted by what each adds and taken over inverse squares, is 136 cm⁻¹.", "The lowest optical vibration's kinetic energy is 96% O, and the highest one's 100% O.", "Spin–orbit coupling may invert the bands, and these values, which leave it out, could then be far off.", "With so narrow a gap the electronic permittivity can be far off.", "The structure's symmetry forbids piezoelectricity.", "A separate calculation in HSE06, on the structure that is given, gave a mean electronic permittivity of 4.77. HSE06 was usually the nearer to measurement in our tests on magnets, so this record's electronic permittivity and indices may be too high by more than its known error says. But with so narrow a gap HSE06's can be far off too.", "The remaining notes are on the crystal's structure and ground state.", "The crystal's relaxation began in space group I4/m with 10 atoms in the primitive cell, and didn't keep that symmetry.", "Without a U, the gap in r²SCAN of a compound with moments on an open d shell can be several times too narrow."]}, "run_times": {"this_property": ["PBEsol+U single point, 4 runs (20 atoms, spin-polarised): from 11 s (24 k-points, light settings) to 33 s (32 k-points) on 4 vCPUs (Intel Xeon), summing to 72 s.", "PBEsol+U single point (20 atoms, 192 k-points, spin-polarised): 14 s on 16 vCPUs (AMD EPYC).", "PBEsol+U search for the lowest filling of the orbitals, 2 runs (20 atoms, 12 k-points, spin-polarised, light settings): 9 s to 3.4 min each on 4 vCPUs (Intel Xeon).", "PBEsol+U relaxation, 2 runs (20 atoms, spin-polarised): 24 s (168 k-points, 2 steps) and 33 s (75 k-points, 7 steps) on 16 vCPUs (Intel Xeon).", "PBEsol+U single point with band energies, 3 runs (20 atoms, 168 k-points, spin-polarised): from 12 s (bands at 45 k-points) to 58 s (bands at 275 k-points) on 16 vCPUs, summing to 1.8 min.", "PBEsol+U DFPT Γ-point phonons, permittivity and Born charges with their ground state (20 atoms, 168 k-points, further k-points of its own for the field's response, spin-polarised): 12 min on 16 vCPUs (Intel Xeon).", "Together these used 4.3 vCPU-hours."]}}